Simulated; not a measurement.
{"formula": "ZnS", "space_group": "P6_3mc", "property": "Pockels effect", "method": {"name": "r²SCAN perturbation theory for χ⁽²⁾, the Raman tensors, the Born charges and the vibrations at Γ, in a clamped cell at 0 K and at low optical frequency", "program": "The DFT code, with our own scripts for combining those by Veithen, Gonze and Ghosez's formula", "known_error": "In our tests on ten bulk crystals with gaps over 1.5 eV in r²SCAN, a main entry was typically 16% from the measured one and 0.6 to 1.3 times it, but three or four times off against films of AlN and GaN, and other entries were rougher."}, "notes": ["r is in Voigt's notation, with x along a and z along c. Symmetry gives the entries that aren't listed, and all change sign in the inverted crystal.", "Each largest value is over all polarisations of the light and directions of the field. The field's sense, which isn't given, is the one that makes r positive, and its parts' signs follow that.", "A field E changes the refractive index n by −n³rE/2.", "The remaining notes are on the crystal's structure and ground state.", "The gap in r²SCAN is typically 20 to 30% too narrow, by our tests."], "structure": {"cell": {"a": 3.811, "c": 31.137}, "sites": [["Zn", "2a", 0, 0, 0], ["Zn", "2a", 0, 0, 0.2002], ["Zn", "2b", "1/3", "2/3", 0.1001], ["Zn", "2b", "1/3", "2/3", 0.4001], ["Zn", "2b", "1/3", "2/3", 0.8001], ["S", "2a", 0, 0, 0.0749], ["S", "2a", 0, 0, 0.2751], ["S", "2b", "1/3", "2/3", 0.1752], ["S", "2b", "1/3", "2/3", 0.475], ["S", "2b", "1/3", "2/3", 0.8751]], "relaxed_in": "r²SCAN", "starting_structure": "a measured one from the Crystallography Open Database"}, "values": {"largest_r_pm_per_V": 2.08, "largest_n3r_pm_per_V": 26.3, "largest_n3r_over_the_permittivity_along_the_field_pm_per_V": 3.07, "of_the_largest_r": {"light_polarised": "along c", "field": "along c", "electrons_part_pm_per_V": 1.56, "ions_part_pm_per_V": 0.52, "clamped_permittivity_along_the_field": 8.57, "vibrations_that_give_most": [{"frequency_cm-1": 273, "part_pm_per_V": 0.52, "kinetic_energy": "67% on S and 33% on Zn"}]}, "r_pm_per_V": {"r33": -2.08, "r51": 1.01, "r13": 1.01}, "electrons_parts_pm_per_V": {"r33": -1.56, "r51": 0.74, "r13": 0.74}, "ions_parts_pm_per_V": {"r33": -0.52, "r51": 0.27, "r13": 0.27}, "refractive_indices_for_light_polarised": {"across c": 2.328, "along c": 2.331}}, "measured": ["Measured on ZnS (wurtzite, P63mc): refractive index 2.36 (at 589 nm, in the basal plane).", "Measured on ZnS (wurtzite, P63mc): refractive index 2.378 (at 589.3 nm, along c, 293 K).", "Measured on ZnS (hexagonal, P63mc): refractive index 2.35 (at 633 nm, in the basal plane).", "Measured on ZnS (hexagonal, P63mc): refractive index 2.36 (at 633 nm, along c).", "Measured on ZnS (α, P63mc): refractive index 2.368 (at 600 nm, along c, 298 K)."], "ground_state": {"method": "r²SCAN", "program": "dft", "energy_above_hull_meV_per_atom": 0, "magnetic_order": "none"}, "notes_on_the_results": {"notes": ["The electrons' response keeps r²SCAN's own gap, which is about 2.7 eV on its k-mesh, though a mesh can miss the band edges. The cell is clamped, as above its acoustic resonances, so the part that a piezoelectric strain adds is left out.", "The product n³r is largest for about the same light and field as r.", "The ratio of n³r to the clamped permittivity along the field is largest for about the same light and field as r."]}, "run_times": {"this_property": ["r²SCAN DFPT Raman tensors and χ⁽²⁾ with their ground state (20 atoms, 36 k-points, 200-point k-mesh for the density and further k-points of its own for the field's response): 3.9 min on 16 vCPUs (AMD EPYC).", "r²SCAN DFPT Γ-point phonons, permittivity and Born charges with their ground state (20 atoms, 49 k-points, further k-points of its own for the field's response): 92 s on 16 vCPUs (AMD EPYC).", "Together these used 86 vCPU-minutes."]}}